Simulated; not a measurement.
{"material": "amorphous Hf₀.₅Ti₀.₅O₁.₇₁N₀.₁₉ on 4H-SiC", "family": "amorphous insulators on GaN and silicon carbide", "design": {"channel": "4H-SiC", "host": "Hf", "guest": "Ti", "share": 0.5, "nitrogen": 0.1}, "what": "one periodic stack of amorphous Hf₀.₅Ti₀.₅O₁.₇₁N₀.₁₉ and 4H-SiC(0001), with two interfaces", "formula": "Hf17Ti17C120H24N8O68Si120", "method": "Quenched from the melt with the learned potential PET-MAD, and partly relaxed in r²SCAN with the channel's inner planes held. The barriers use this stack's line-up, HSE06 edges for the channel, and dielectric-dependent PBE0 edges for the vibrating glass. The channel is two mirrored halves, whose backs are capped with hydrogen and face each other across a gap.", "check_against_measurements": {"summary": "Barriers for holes were compared with 18 photoemission values from three groups, mostly of simple oxides on GaN. A change of insulator within one group's values was 0.63 eV off, against 1.03 eV for predicting no change, but among the metal oxides alone it was hardly better than predicting no change. Barriers for electrons failed the same check (1.6 eV off, no better than no change), and oxynitrides, the interface's own dipole and the other properties are unchecked.", "properties": {"barrier for holes": {"bar": "missed, with an error in a change of 0.63 eV, where 0.5 was allowed and predicting no change gives 1.03", "least_change_taken_as_resolved": "0.65 eV"}}, "failed": {"barrier for electrons": "an error in a change of 1.63 eV, against a bar of 0.50 and 1.60 for predicting no change"}}, "known_limit": "Against 12 measured cases on GaN and SiC, ten of this method's conduction edges were within about 0.8 eV, as often high as low. MgO's was about 3 eV too low, and that of an oxide of Al and Ti 1.5 eV too high. So a change in the barrier for electrons between insulators was no better than predicting none.", "caveats": ["By our own rule, a cell is partly crystallised if its cations' strongest Bragg peak is over half a perfect crystal's. Glassy ones have 0.15 to 0.4 of it, and some lie between.", "The hybrid's gaps of these glasses can miss those of real films by about 2 eV either way. Silica's is 9.9 eV against a measured 8.9 (Afanas'ev and Stesmans, 2000), and MgO's barriers on GaN are 2.3 eV for holes and 0.1 for electrons, against a measured 1.2 and 2.8 (Supardan and colleagues, 2019)."], "against_photoemission": "This very pair wasn't compared. In the check's Al₂Hf₂O₇ on 4H-SiC, the insulator's conduction edge over the channel's valence edge is 0.24 eV below one group's measured value, and the barrier for holes is 1.01 eV above one group's measured value. In the check's HfO₂ on 4H-SiC, the insulator's conduction edge over the channel's valence edge is 0.23 eV above one group's measured value, and the barrier for holes is 0.57 eV above one group's measured value. Nitrogen moves the valence edge, and this design may miss by another amount.", "quench_ps": 13.8, "partly_crystallised": false, "strongest_bragg_peak_of_the_cations": 0.301, "barriers_ev": {"electrons": -0.478, "holes": 1.646}, "r2scan_gap_at_one_k_point_ev": 1.63, "largest_force_left_ev_angstrom": 0.102, "structure_from_learned_potential": {"lattice_angstrom": [[9.228, 5.328, 0.0], [-9.228, 5.328, 0.0], [0.0, 0.0, 43.075]], "sites_fractional": [["Si", 0.9975, 0.5011, 0.637], ["Si", 0.1638, 0.8326, 0.638], ["Si", 0.9996, 0.0032, 0.6374], ["Si", 0.1668, 0.3333, 0.6362], ["Si", 0.3353, 0.667, 0.6366], ["Si", 0.3314, 0.1662, 0.6359], ["Si", 0.5002, 0.5033, 0.6355], ["Si", 0.6659, 0.8365, 0.6367], ["Si", 0.5007, 0.0019, 0.6366], ["Si", 0.6655, 0.3354, 0.6371], ["Si", 0.8334, 0.6678, 0.6363], ["Si", 0.8342, 0.1697, 0.6367], ["C", 0.1668, 0.6669, 0.623], ["C", 0.3321, 0.9984, 0.6224], ["C", 0.166, 0.1668, 0.6213], ["C", 0.333, 0.5005, 0.6216], ["C", 0.4998, 0.8352, 0.6218], ["C", 0.4992, 0.3352, 0.6218], ["C", 0.6676, 0.6705, 0.6218], ["C", 0.8322, 0.0021, 0.6222], ["C", 0.6673, 0.1691, 0.6221], ["C", 0.8322, 0.501, 0.6214], ["C", 0.9994, 0.8354, 0.6225], ["C", 0.9997, 0.3353, 0.6221], ["Si", 0.1666, 0.6667, 0.5785], ["Si", 0.3328, 0.9992, 0.5782], ["Si", 0.1664, 0.1665, 0.5779], ["Si", 0.3331, 0.4999, 0.5778], ["Si", 0.4999, 0.8338, 0.5779], ["Si", 0.4999, 0.3338, 0.5779], ["Si", 0.6671, 0.6676, 0.5779], ["Si", 0.833, 0.0003, 0.5781], ["Si", 0.6669, 0.1672, 0.5781], ["Si", 0.833, 0.5, 0.5779], ["Si", 0.0, 0.8338, 0.5783], ["Si", 0.9997, 0.3336, 0.5781], ["C", 0.1667, 0.5, 0.5633], ["C", 0.3333, 0.8333, 0.5633], ["C", 0.1667, 1.0, 0.5633], ["C", 0.3333, 0.3333, 0.5633], ["C", 0.5, 0.6667, 0.5633], ["C", 0.5, 0.1667, 0.5633], ["C", 0.6667, 0.5, 0.5633], ["C", 0.8333, 0.8333, 0.5633], ["C", 0.6667, 1.0, 0.5633], ["C", 0.8333, 0.3333, 0.5633], ["C", 0.0, 0.6667, 0.5633], ["C", 0.0, 0.1667, 0.5633], ["Si", 0.1667, 0.5, 0.5193], ["Si", 0.3333, 0.8333, 0.5193], ["Si", 0.1667, 1.0, 0.5193], ["Si", 0.3333, 0.3333, 0.5193], ["Si", 0.5, 0.6667, 0.5193], ["Si", 0.5, 0.1667, 0.5193], ["Si", 0.6667, 0.5, 0.5193], ["Si", 0.8333, 0.8333, 0.5193], ["Si", 0.6667, 1.0, 0.5193], ["Si", 0.8333, 0.3333, 0.5193], ["Si", 0.0, 0.6667, 0.5193], ["Si", 0.0, 0.1667, 0.5193], ["C", 0.1667, 0.6667, 0.5047], ["C", 0.3333, 0.0, 0.5047], ["C", 0.1667, 0.1667, 0.5047], ["C", 0.3333, 0.5, 0.5047], ["C", 0.5, 0.8333, 0.5047], ["C", 0.5, 0.3333, 0.5047], ["C", 0.6667, 0.6667, 0.5047], ["C", 0.8333, 0.0, 0.5047], ["C", 0.6667, 0.1667, 0.5047], ["C", 0.8333, 0.5, 0.5047], ["C", 0.0, 0.8333, 0.5047], ["C", 0.0, 0.3333, 0.5047], ["Si", 0.1667, 0.6667, 0.4608], ["Si", 0.3333, 0.0, 0.4608], ["Si", 0.1667, 0.1667, 0.4608], ["Si", 0.3333, 0.5, 0.4608], ["Si", 0.5, 0.8333, 0.4608], ["Si", 0.5, 0.3333, 0.4608], ["Si", 0.6667, 0.6667, 0.4608], ["Si", 0.8333, 0.0, 0.4608], ["Si", 0.6667, 0.1667, 0.4608], ["Si", 0.8333, 0.5, 0.4608], ["Si", 0.0, 0.8333, 0.4608], ["Si", 0.0, 0.3333, 0.4608], ["C", 1.0, 0.5, 0.4464], ["C", 0.1667, 0.8333, 0.4464], ["C", 0.0, 0.0, 0.4464], ["C", 0.1667, 0.3333, 0.4464], ["C", 0.3333, 0.6667, 0.4464], ["C", 0.3333, 0.1667, 0.4464], ["C", 0.5, 0.5, 0.4464], ["C", 0.6667, 0.8333, 0.4464], ["C", 0.5, 1.0, 0.4464], ["C", 0.6667, 0.3333, 0.4464], ["C", 0.8333, 0.6667, 0.4464], ["C", 0.8333, 0.1667, 0.4464], ["Si", 1.0, 0.5, 0.4024], ["Si", 0.1667, 0.8333, 0.4024], ["Si", 0.0, 0.0, 0.4024], ["Si", 0.1667, 0.3333, 0.4024], ["Si", 0.3333, 0.6667, 0.4024], ["Si", 0.3333, 0.1667, 0.4024], ["Si", 0.5, 0.5, 0.4024], ["Si", 0.6667, 0.8333, 0.4024], ["Si", 0.5, 1.0, 0.4024], ["Si", 0.6667, 0.3333, 0.4024], ["Si", 0.8333, 0.6667, 0.4024], ["Si", 0.8333, 0.1667, 0.4024], ["C", 0.1667, 0.6667, 0.3877], ["C", 0.3333, 0.0, 0.3877], ["C", 0.1667, 0.1667, 0.3877], ["C", 0.3333, 0.5, 0.3877], ["C", 0.5, 0.8333, 0.3877], ["C", 0.5, 0.3333, 0.3877], ["C", 0.6667, 0.6667, 0.3877], ["C", 0.8333, 0.0, 0.3877], ["C", 0.6667, 0.1667, 0.3877], ["C", 0.8333, 0.5, 0.3877], ["C", 0.0, 0.8333, 0.3877], ["C", 0.0, 0.3333, 0.3877], ["H", 0.1667, 0.6667, 0.3629], ["H", 0.3333, 0.0, 0.3629], ["H", 0.1667, 0.1667, 0.3629], ["H", 0.3333, 0.5, 0.3629], ["H", 0.5, 0.8333, 0.3629], ["H", 0.5, 0.3333, 0.3629], ["H", 0.6667, 0.6667, 0.3629], ["H", 0.8333, 0.0, 0.3629], ["H", 0.6667, 0.1667, 0.3629], ["H", 0.8333, 0.5, 0.3629], ["H", 0.0, 0.8333, 0.3629], ["H", 0.0, 0.3333, 0.3629], ["Si", 0.0037, 0.5035, 0.9994], ["Si", 0.1686, 0.8371, 0.0004], ["Si", 0.0012, 0.003, 0.9996], ["Si", 0.1688, 0.3365, 0.9998], ["Si", 0.3346, 0.6678, 0.0002], ["Si", 0.333, 0.1708, 0.0004], ["Si", 0.4977, 0.5029, 0.9989], ["Si", 0.6678, 0.837, 0.9991], ["Si", 0.5008, 0.0065, 0.0012], ["Si", 0.6662, 0.338, 0.9998], ["Si", 0.835, 0.6748, 0.9992], ["Si", 0.8375, 0.1737, 0.9989], ["C", 0.1686, 0.6693, 0.0147], ["C", 0.3341, 0.0037, 0.0152], ["C", 0.1655, 0.1696, 0.0147], ["C", 0.3331, 0.5018, 0.0148], ["C", 0.5011, 0.837, 0.0137], ["C", 0.5005, 0.3384, 0.0147], ["C", 0.6657, 0.6694, 0.0137], ["C", 0.8339, 0.0037, 0.0136], ["C", 0.6698, 0.1718, 0.0144], ["C", 0.8361, 0.5057, 0.0128], ["C", 0.0017, 0.8375, 0.0146], ["C", 0.0027, 0.3373, 0.0144], ["Si", 0.1669, 0.6667, 0.0584], ["Si", 0.3334, 0.0005, 0.0587], ["Si", 0.1662, 0.1672, 0.0584], ["Si", 0.3331, 0.4999, 0.0585], ["Si", 0.5002, 0.8338, 0.0582], ["Si", 0.5001, 0.3346, 0.0583], ["Si", 0.6664, 0.6669, 0.058], ["Si", 0.8334, 0.0007, 0.0579], ["Si", 0.6675, 0.1676, 0.0583], ["Si", 0.834, 0.5012, 0.0577], ["Si", 0.0002, 0.8341, 0.0584], ["Si", 0.0006, 0.334, 0.0583], ["C", 0.1667, 0.5, 0.0729], ["C", 0.3333, 0.8333, 0.0729], ["C", 0.1667, 1.0, 0.0729], ["C", 0.3333, 0.3333, 0.0729], ["C", 0.5, 0.6667, 0.0729], ["C", 0.5, 0.1667, 0.0729], ["C", 0.6667, 0.5, 0.0729], ["C", 0.8333, 0.8333, 0.0729], ["C", 0.6667, 1.0, 0.0729], ["C", 0.8333, 0.3333, 0.0729], ["C", 0.0, 0.6667, 0.0729], ["C", 0.0, 0.1667, 0.0729], ["Si", 0.1667, 0.5, 0.1169], ["Si", 0.3333, 0.8333, 0.1169], ["Si", 0.1667, 1.0, 0.1169], ["Si", 0.3333, 0.3333, 0.1169], ["Si", 0.5, 0.6667, 0.1169], ["Si", 0.5, 0.1667, 0.1169], ["Si", 0.6667, 0.5, 0.1169], ["Si", 0.8333, 0.8333, 0.1169], ["Si", 0.6667, 1.0, 0.1169], ["Si", 0.8333, 0.3333, 0.1169], ["Si", 0.0, 0.6667, 0.1169], ["Si", 0.0, 0.1667, 0.1169], ["C", 0.1667, 0.6667, 0.1315], ["C", 0.3333, 0.0, 0.1315], ["C", 0.1667, 0.1667, 0.1315], ["C", 0.3333, 0.5, 0.1315], ["C", 0.5, 0.8333, 0.1315], ["C", 0.5, 0.3333, 0.1315], ["C", 0.6667, 0.6667, 0.1315], ["C", 0.8333, 0.0, 0.1315], ["C", 0.6667, 0.1667, 0.1315], ["C", 0.8333, 0.5, 0.1315], ["C", 0.0, 0.8333, 0.1315], ["C", 0.0, 0.3333, 0.1315], ["Si", 0.1667, 0.6667, 0.1754], ["Si", 0.3333, 0.0, 0.1754], ["Si", 0.1667, 0.1667, 0.1754], ["Si", 0.3333, 0.5, 0.1754], ["Si", 0.5, 0.8333, 0.1754], ["Si", 0.5, 0.3333, 0.1754], ["Si", 0.6667, 0.6667, 0.1754], ["Si", 0.8333, 0.0, 0.1754], ["Si", 0.6667, 0.1667, 0.1754], ["Si", 0.8333, 0.5, 0.1754], ["Si", 0.0, 0.8333, 0.1754], ["Si", 0.0, 0.3333, 0.1754], ["C", 1.0, 0.5, 0.1899], ["C", 0.1667, 0.8333, 0.1899], ["C", 0.0, 0.0, 0.1899], ["C", 0.1667, 0.3333, 0.1899], ["C", 0.3333, 0.6667, 0.1899], ["C", 0.3333, 0.1667, 0.1899], ["C", 0.5, 0.5, 0.1899], ["C", 0.6667, 0.8333, 0.1899], ["C", 0.5, 1.0, 0.1899], ["C", 0.6667, 0.3333, 0.1899], ["C", 0.8333, 0.6667, 0.1899], ["C", 0.8333, 0.1667, 0.1899], ["Si", 1.0, 0.5, 0.2338], ["Si", 0.1667, 0.8333, 0.2338], ["Si", 0.0, 0.0, 0.2338], ["Si", 0.1667, 0.3333, 0.2338], ["Si", 0.3333, 0.6667, 0.2338], ["Si", 0.3333, 0.1667, 0.2338], ["Si", 0.5, 0.5, 0.2338], ["Si", 0.6667, 0.8333, 0.2338], ["Si", 0.5, 1.0, 0.2338], ["Si", 0.6667, 0.3333, 0.2338], ["Si", 0.8333, 0.6667, 0.2338], ["Si", 0.8333, 0.1667, 0.2338], ["C", 0.1667, 0.6667, 0.2485], ["C", 0.3333, 0.0, 0.2485], ["C", 0.1667, 0.1667, 0.2485], ["C", 0.3333, 0.5, 0.2485], ["C", 0.5, 0.8333, 0.2485], ["C", 0.5, 0.3333, 0.2485], ["C", 0.6667, 0.6667, 0.2485], ["C", 0.8333, 0.0, 0.2485], ["C", 0.6667, 0.1667, 0.2485], ["C", 0.8333, 0.5, 0.2485], ["C", 0.0, 0.8333, 0.2485], ["C", 0.0, 0.3333, 0.2485], ["H", 0.1667, 0.6667, 0.2733], ["H", 0.3333, 0.0, 0.2733], ["H", 0.1667, 0.1667, 0.2733], ["H", 0.3333, 0.5, 0.2733], ["H", 0.5, 0.8333, 0.2733], ["H", 0.5, 0.3333, 0.2733], ["H", 0.6667, 0.6667, 0.2733], ["H", 0.8333, 0.0, 0.2733], ["H", 0.6667, 0.1667, 0.2733], ["H", 0.8333, 0.5, 0.2733], ["H", 0.0, 0.8333, 0.2733], ["H", 0.0, 0.3333, 0.2733], ["O", 0.9001, 0.9029, 0.8443], ["O", 0.8953, 0.346, 0.9011], ["Ti", 0.8307, 0.9905, 0.7714], ["O", 0.0713, 0.6998, 0.8966], ["Ti", 0.451, 0.9327, 0.7613], ["N", 0.1707, 0.5044, 0.9088], ["O", 0.6528, 0.3314, 0.9623], ["O", 0.3416, 0.5154, 0.7285], ["O", 0.0013, 0.3288, 0.7279], ["O", 0.6456, 0.24, 0.8358], ["O", 0.5061, 0.019, 0.9626], ["Ti", 0.0889, 0.0019, 0.8248], ["O", 0.0281, 0.0651, 0.7877], ["N", 0.3778, 0.825, 0.9073], ["Ti", 0.0399, 0.2569, 0.8105], ["O", 0.7718, 0.4131, 0.7808], ["O", 0.8276, 0.6561, 0.6746], ["Ti", 0.8246, 0.8154, 0.9308], ["N", 0.6594, 0.3359, 0.6772], ["Hf", 0.877, 0.7019, 0.8631], ["O", 0.0009, 0.0006, 0.9612], ["O", 0.1628, 0.326, 0.6736], ["Hf", 0.4159, 0.4158, 0.7606], ["O", 0.1421, 0.6414, 0.7273], ["O", 0.4424, 0.9458, 0.852], ["O", 0.3376, 0.1594, 0.6734], ["Hf", 0.8454, 0.3414, 0.7065], ["O", 0.8346, 0.0239, 0.7303], ["N", 0.5122, 0.8399, 0.7273], ["Hf", 0.9042, 0.049, 0.8769], ["O", 0.9859, 0.7779, 0.7384], ["Hf", 0.4004, 0.7279, 0.868], ["Ti", 0.4461, 0.2104, 0.8212], ["O", 0.0631, 0.5523, 0.791], ["Hf", 0.6045, 0.7016, 0.8051], ["O", 0.3429, 0.3388, 0.9103], ["O", 0.9877, 0.9248, 0.9042], ["O", 0.2856, 0.0771, 0.8431], ["Ti", 0.7267, 0.2819, 0.8766], ["O", 0.6423, 0.6294, 0.727], ["Ti", 0.338, 0.4852, 0.9308], ["O", 0.3549, 0.0183, 0.7395], ["Ti", 0.6632, 0.5127, 0.6982], ["O", 0.575, 0.8143, 0.8404], ["O", 0.4772, 0.5075, 0.961], ["Ti", 0.4815, 0.6664, 0.7038], ["O", 0.3016, 0.7762, 0.7804], ["O", 0.5041, 0.0661, 0.7929], ["O", 0.6585, 0.1507, 0.7241], ["Hf", 0.5788, 0.9354, 0.9285], ["O", 0.9184, 0.6547, 0.8085], ["O", 0.8567, 0.1946, 0.9609], ["O", 0.5084, 0.3475, 0.7268], ["Ti", 0.1391, 0.7367, 0.8097], ["Hf", 0.2165, 0.5613, 0.76], ["Hf", 0.6281, 0.0297, 0.8246], ["O", 0.4118, 0.598, 0.7849], ["O", 0.6028, 0.5229, 0.7842], ["Hf", 0.1698, 0.1214, 0.9297], ["O", 0.1697, 0.8264, 0.9628], ["O", 0.7917, 0.8008, 0.7801], ["O", 0.3346, 0.6613, 0.9617], ["Ti", 0.6534, 0.985, 0.7041], ["O", 0.1736, 0.3667, 0.7819], ["O", 0.6714, 0.6275, 0.8451], ["Hf", 0.4815, 0.17, 0.7033], ["O", 0.6271, 0.9081, 0.7852], ["Ti", 0.8763, 0.4509, 0.8141], ["O", 0.6003, 0.3378, 0.8969], ["Hf", 0.5002, 0.1945, 0.934], ["O", 0.5166, 0.5241, 0.674], ["O", 0.0826, 0.1685, 0.8435], ["O", 0.46, 0.3607, 0.8427], ["O", 0.7357, 0.914, 0.9055], ["Hf", 0.5471, 0.4832, 0.8797], ["O", 0.5146, 0.0132, 0.675], ["O", 0.6537, 0.8412, 0.6754], ["O", 0.6717, 0.8446, 0.9605], ["Hf", 0.0415, 0.1804, 0.7049], ["O", 0.1472, 0.819, 0.6758], ["Hf", 0.1853, 0.6879, 0.9341], ["O", 0.1722, 0.339, 0.9603], ["O", 0.8274, 0.5138, 0.7239], ["O", 0.8434, 0.1472, 0.7979], ["O", 0.0217, 0.5029, 0.9608], ["O", 0.0007, 0.3776, 0.8365], ["Ti", 0.0513, 0.5186, 0.8733], ["O", 0.7514, 0.6586, 0.9024], ["O", 0.982, 0.4985, 0.6751], ["O", 0.1554, 0.9168, 0.7926], ["Ti", 0.0008, 0.3316, 0.9326], ["O", 0.836, 0.7018, 0.9616], ["N", 0.2064, 0.6713, 0.8469], ["Ti", 0.2212, 0.0648, 0.7612], ["O", 0.4607, 0.6057, 0.8956], ["O", 0.9971, 0.0184, 0.6747], ["Hf", 0.8096, 0.6191, 0.764], ["O", 0.0305, 0.191, 0.9103], ["O", 0.1848, 0.1691, 0.7328], ["Hf", 0.2644, 0.9104, 0.875], ["O", 0.0876, 0.8334, 0.8461], ["N", 0.8536, 0.4923, 0.8594], ["O", 0.3579, 0.665, 0.6743], ["N", 0.3491, 0.2201, 0.7851], ["O", 0.6201, 0.1205, 0.9087], ["N", 0.3279, 0.1674, 0.9617], ["Ti", 0.0284, 0.6926, 0.7068], ["O", 0.2995, 0.059, 0.9068], ["O", 0.7726, 0.1179, 0.8611], ["O", 0.8384, 0.1743, 0.6758]]}, "structure_after_r2scan": {"lattice_angstrom": [[9.228, 5.328, 0.0], [-9.228, 5.328, 0.0], [0.0, 0.0, 43.075]], "sites_fractional": [["Si", 0.9955, 0.4988, 0.6361], ["Si", 0.1627, 0.8315, 0.6373], ["Si", 0.9984, 0.0004, 0.6365], ["Si", 0.1652, 0.3316, 0.6364], ["Si", 0.3338, 0.6651, 0.6371], ["Si", 0.3307, 0.1652, 0.6357], ["Si", 0.4984, 0.5012, 0.6352], ["Si", 0.6639, 0.8352, 0.6366], ["Si", 0.4993, 0.0007, 0.6366], ["Si", 0.6638, 0.3341, 0.637], ["Si", 0.832, 0.6657, 0.6365], ["Si", 0.8332, 0.1679, 0.6363], ["C", 0.1658, 0.6654, 0.6231], ["C", 0.3312, 0.9976, 0.6223], ["C", 0.1651, 0.1656, 0.6214], ["C", 0.3312, 0.4987, 0.6218], ["C", 0.4979, 0.8337, 0.622], ["C", 0.4979, 0.3337, 0.6217], ["C", 0.6665, 0.6693, 0.6222], ["C", 0.8312, 0.0003, 0.6222], ["C", 0.6662, 0.1675, 0.6222], ["C", 0.8305, 0.4998, 0.6213], ["C", 0.9978, 0.8332, 0.6222], ["C", 0.9989, 0.3336, 0.622], ["Si", 0.1667, 0.6664, 0.5784], ["Si", 0.3327, 0.999, 0.5782], ["Si", 0.1665, 0.1664, 0.5779], ["Si", 0.3327, 0.4994, 0.5779], ["Si", 0.4995, 0.8334, 0.578], ["Si", 0.4998, 0.3335, 0.5779], ["Si", 0.667, 0.6675, 0.578], ["Si", 0.8327, 0.9999, 0.578], ["Si", 0.6668, 0.167, 0.5781], ["Si", 0.8325, 0.4997, 0.5778], ["Si", 0.9996, 0.8333, 0.5781], ["Si", 0.9996, 0.3332, 0.578], ["C", 0.1667, 0.5, 0.5633], ["C", 0.3333, 0.8333, 0.5633], ["C", 0.1667, 1.0, 0.5633], ["C", 0.3333, 0.3333, 0.5633], ["C", 0.5, 0.6667, 0.5633], ["C", 0.5, 0.1667, 0.5633], ["C", 0.6667, 0.5, 0.5633], ["C", 0.8333, 0.8333, 0.5633], ["C", 0.6667, 1.0, 0.5633], ["C", 0.8333, 0.3333, 0.5633], ["C", 0.0, 0.6667, 0.5633], ["C", 0.0, 0.1667, 0.5633], ["Si", 0.1667, 0.5, 0.5193], ["Si", 0.3333, 0.8333, 0.5193], ["Si", 0.1667, 1.0, 0.5193], ["Si", 0.3333, 0.3333, 0.5193], ["Si", 0.5, 0.6667, 0.5193], ["Si", 0.5, 0.1667, 0.5193], ["Si", 0.6667, 0.5, 0.5193], ["Si", 0.8333, 0.8333, 0.5193], ["Si", 0.6667, 1.0, 0.5193], ["Si", 0.8333, 0.3333, 0.5193], ["Si", 0.0, 0.6667, 0.5193], ["Si", 0.0, 0.1667, 0.5193], ["C", 0.1667, 0.6667, 0.5047], ["C", 0.3333, 0.0, 0.5047], ["C", 0.1667, 0.1667, 0.5047], ["C", 0.3333, 0.5, 0.5047], ["C", 0.5, 0.8333, 0.5047], ["C", 0.5, 0.3333, 0.5047], ["C", 0.6667, 0.6667, 0.5047], ["C", 0.8333, 0.0, 0.5047], ["C", 0.6667, 0.1667, 0.5047], ["C", 0.8333, 0.5, 0.5047], ["C", 0.0, 0.8333, 0.5047], ["C", 0.0, 0.3333, 0.5047], ["Si", 0.1667, 0.6667, 0.4608], ["Si", 0.3333, 0.0, 0.4608], ["Si", 0.1667, 0.1667, 0.4608], ["Si", 0.3333, 0.5, 0.4608], ["Si", 0.5, 0.8333, 0.4608], ["Si", 0.5, 0.3333, 0.4608], ["Si", 0.6667, 0.6667, 0.4608], ["Si", 0.8333, 0.0, 0.4608], ["Si", 0.6667, 0.1667, 0.4608], ["Si", 0.8333, 0.5, 0.4608], ["Si", 0.0, 0.8333, 0.4608], ["Si", 0.0, 0.3333, 0.4608], ["C", 1.0, 0.5, 0.4464], ["C", 0.1667, 0.8333, 0.4464], ["C", 0.0, 0.0, 0.4464], ["C", 0.1667, 0.3333, 0.4464], ["C", 0.3333, 0.6667, 0.4464], ["C", 0.3333, 0.1667, 0.4464], ["C", 0.5, 0.5, 0.4464], ["C", 0.6667, 0.8333, 0.4464], ["C", 0.5, 1.0, 0.4464], ["C", 0.6667, 0.3333, 0.4464], ["C", 0.8333, 0.6667, 0.4464], ["C", 0.8333, 0.1667, 0.4464], ["Si", 1.0, 0.5, 0.4024], ["Si", 0.1667, 0.8333, 0.4024], ["Si", 0.0, 0.0, 0.4024], ["Si", 0.1667, 0.3333, 0.4024], ["Si", 0.3333, 0.6667, 0.4024], ["Si", 0.3333, 0.1667, 0.4024], ["Si", 0.5, 0.5, 0.4024], ["Si", 0.6667, 0.8333, 0.4024], ["Si", 0.5, 1.0, 0.4024], ["Si", 0.6667, 0.3333, 0.4024], ["Si", 0.8333, 0.6667, 0.4024], ["Si", 0.8333, 0.1667, 0.4024], ["C", 0.1667, 0.6667, 0.3877], ["C", 0.3333, 0.0, 0.3877], ["C", 0.1667, 0.1667, 0.3877], ["C", 0.3333, 0.5, 0.3877], ["C", 0.5, 0.8333, 0.3877], ["C", 0.5, 0.3333, 0.3877], ["C", 0.6667, 0.6667, 0.3877], ["C", 0.8333, 0.0, 0.3877], ["C", 0.6667, 0.1667, 0.3877], ["C", 0.8333, 0.5, 0.3877], ["C", 0.0, 0.8333, 0.3877], ["C", 0.0, 0.3333, 0.3877], ["H", 0.1667, 0.6667, 0.3629], ["H", 0.3333, 0.0, 0.3629], ["H", 0.1667, 0.1667, 0.3629], ["H", 0.3333, 0.5, 0.3629], ["H", 0.5, 0.8333, 0.3629], ["H", 0.5, 0.3333, 0.3629], ["H", 0.6667, 0.6667, 0.3629], ["H", 0.8333, 0.0, 0.3629], ["H", 0.6667, 0.1667, 0.3629], ["H", 0.8333, 0.5, 0.3629], ["H", 0.0, 0.8333, 0.3629], ["H", 0.0, 0.3333, 0.3629], ["Si", 0.0037, 0.4987, 0.9992], ["Si", 0.1683, 0.8321, 1.0], ["Si", 0.0012, 0.9983, 0.9994], ["Si", 0.1689, 0.3323, 0.9999], ["Si", 0.3357, 0.6651, 0.0001], ["Si", 0.3336, 0.166, 0.0001], ["Si", 0.4979, 0.4992, 0.9988], ["Si", 0.6688, 0.8327, 0.9995], ["Si", 0.5013, 0.0014, 0.0011], ["Si", 0.6658, 0.3331, 0.9997], ["Si", 0.8349, 0.6697, 0.9997], ["Si", 0.8375, 0.1692, 0.9993], ["C", 0.1686, 0.6655, 0.0144], ["C", 0.3343, 0.9991, 0.0149], ["C", 0.1661, 0.1657, 0.0143], ["C", 0.3333, 0.4988, 0.0145], ["C", 0.502, 0.8335, 0.0138], ["C", 0.5006, 0.3348, 0.0144], ["C", 0.6659, 0.6653, 0.0139], ["C", 0.8347, 0.0001, 0.0136], ["C", 0.6696, 0.1676, 0.0143], ["C", 0.8358, 0.501, 0.0127], ["C", 0.0022, 0.8336, 0.0145], ["C", 0.0029, 0.3335, 0.0144], ["Si", 0.1669, 0.6662, 0.0583], ["Si", 0.3333, 0.9997, 0.0585], ["Si", 0.1662, 0.1664, 0.0583], ["Si", 0.333, 0.4994, 0.0584], ["Si", 0.5003, 0.8332, 0.0583], ["Si", 0.5, 0.3339, 0.0581], ["Si", 0.6662, 0.666, 0.0581], ["Si", 0.8336, 0.0001, 0.058], ["Si", 0.6673, 0.1668, 0.0583], ["Si", 0.8339, 0.5003, 0.0577], ["Si", 0.0005, 0.8335, 0.0583], ["Si", 0.0007, 0.3334, 0.0583], ["C", 0.1667, 0.5, 0.0729], ["C", 0.3333, 0.8333, 0.0729], ["C", 0.1667, 1.0, 0.0729], ["C", 0.3333, 0.3333, 0.0729], ["C", 0.5, 0.6667, 0.0729], ["C", 0.5, 0.1667, 0.0729], ["C", 0.6667, 0.5, 0.0729], ["C", 0.8333, 0.8333, 0.0729], ["C", 0.6667, 1.0, 0.0729], ["C", 0.8333, 0.3333, 0.0729], ["C", 0.0, 0.6667, 0.0729], ["C", 0.0, 0.1667, 0.0729], ["Si", 0.1667, 0.5, 0.1169], ["Si", 0.3333, 0.8333, 0.1169], ["Si", 0.1667, 1.0, 0.1169], ["Si", 0.3333, 0.3333, 0.1169], ["Si", 0.5, 0.6667, 0.1169], ["Si", 0.5, 0.1667, 0.1169], ["Si", 0.6667, 0.5, 0.1169], ["Si", 0.8333, 0.8333, 0.1169], ["Si", 0.6667, 1.0, 0.1169], ["Si", 0.8333, 0.3333, 0.1169], ["Si", 0.0, 0.6667, 0.1169], ["Si", 0.0, 0.1667, 0.1169], ["C", 0.1667, 0.6667, 0.1315], ["C", 0.3333, 0.0, 0.1315], ["C", 0.1667, 0.1667, 0.1315], ["C", 0.3333, 0.5, 0.1315], ["C", 0.5, 0.8333, 0.1315], ["C", 0.5, 0.3333, 0.1315], ["C", 0.6667, 0.6667, 0.1315], ["C", 0.8333, 0.0, 0.1315], ["C", 0.6667, 0.1667, 0.1315], ["C", 0.8333, 0.5, 0.1315], ["C", 0.0, 0.8333, 0.1315], ["C", 0.0, 0.3333, 0.1315], ["Si", 0.1667, 0.6667, 0.1754], ["Si", 0.3333, 0.0, 0.1754], ["Si", 0.1667, 0.1667, 0.1754], ["Si", 0.3333, 0.5, 0.1754], ["Si", 0.5, 0.8333, 0.1754], ["Si", 0.5, 0.3333, 0.1754], ["Si", 0.6667, 0.6667, 0.1754], ["Si", 0.8333, 0.0, 0.1754], ["Si", 0.6667, 0.1667, 0.1754], ["Si", 0.8333, 0.5, 0.1754], ["Si", 0.0, 0.8333, 0.1754], ["Si", 0.0, 0.3333, 0.1754], ["C", 1.0, 0.5, 0.1899], ["C", 0.1667, 0.8333, 0.1899], ["C", 0.0, 0.0, 0.1899], ["C", 0.1667, 0.3333, 0.1899], ["C", 0.3333, 0.6667, 0.1899], ["C", 0.3333, 0.1667, 0.1899], ["C", 0.5, 0.5, 0.1899], ["C", 0.6667, 0.8333, 0.1899], ["C", 0.5, 1.0, 0.1899], ["C", 0.6667, 0.3333, 0.1899], ["C", 0.8333, 0.6667, 0.1899], ["C", 0.8333, 0.1667, 0.1899], ["Si", 1.0, 0.5, 0.2338], ["Si", 0.1667, 0.8333, 0.2338], ["Si", 0.0, 0.0, 0.2338], ["Si", 0.1667, 0.3333, 0.2338], ["Si", 0.3333, 0.6667, 0.2338], ["Si", 0.3333, 0.1667, 0.2338], ["Si", 0.5, 0.5, 0.2338], ["Si", 0.6667, 0.8333, 0.2338], ["Si", 0.5, 1.0, 0.2338], ["Si", 0.6667, 0.3333, 0.2338], ["Si", 0.8333, 0.6667, 0.2338], ["Si", 0.8333, 0.1667, 0.2338], ["C", 0.1667, 0.6667, 0.2485], ["C", 0.3333, 0.0, 0.2485], ["C", 0.1667, 0.1667, 0.2485], ["C", 0.3333, 0.5, 0.2485], ["C", 0.5, 0.8333, 0.2485], ["C", 0.5, 0.3333, 0.2485], ["C", 0.6667, 0.6667, 0.2485], ["C", 0.8333, 0.0, 0.2485], ["C", 0.6667, 0.1667, 0.2485], ["C", 0.8333, 0.5, 0.2485], ["C", 0.0, 0.8333, 0.2485], ["C", 0.0, 0.3333, 0.2485], ["H", 0.1667, 0.6667, 0.2733], ["H", 0.3333, 0.0, 0.2733], ["H", 0.1667, 0.1667, 0.2733], ["H", 0.3333, 0.5, 0.2733], ["H", 0.5, 0.8333, 0.2733], ["H", 0.5, 0.3333, 0.2733], ["H", 0.6667, 0.6667, 0.2733], ["H", 0.8333, 0.0, 0.2733], ["H", 0.6667, 0.1667, 0.2733], ["H", 0.8333, 0.5, 0.2733], ["H", 0.0, 0.8333, 0.2733], ["H", 0.0, 0.3333, 0.2733], ["O", 0.9069, 0.8857, 0.8445], ["O", 0.8948, 0.3283, 0.9015], ["Ti", 0.8366, 0.9759, 0.7713], ["O", 0.0721, 0.6847, 0.8962], ["Ti", 0.4346, 0.9177, 0.7594], ["N", 0.1701, 0.4891, 0.9089], ["O", 0.6518, 0.321, 0.9622], ["O", 0.349, 0.5281, 0.734], ["O", 0.0026, 0.3315, 0.7283], ["O", 0.6447, 0.2196, 0.8363], ["O", 0.5063, 0.0078, 0.9622], ["Ti", 0.0968, 0.9864, 0.8252], ["O", 0.0389, 0.0549, 0.7878], ["N", 0.3773, 0.806, 0.9055], ["Ti", 0.0472, 0.2423, 0.8108], ["O", 0.7753, 0.3978, 0.7825], ["O", 0.8286, 0.6533, 0.675], ["Ti", 0.8263, 0.8053, 0.9315], ["N", 0.6577, 0.3343, 0.6772], ["Hf", 0.8932, 0.6897, 0.8654], ["O", 0.0005, 0.9922, 0.9609], ["O", 0.1568, 0.3205, 0.6741], ["Hf", 0.4126, 0.42, 0.7664], ["O", 0.1175, 0.629, 0.7244], ["O", 0.4407, 0.9224, 0.8493], ["O", 0.3373, 0.1604, 0.6734], ["Hf", 0.8357, 0.3424, 0.7049], ["O", 0.835, 0.022, 0.7304], ["N", 0.5148, 0.8452, 0.7273], ["Hf", 0.9057, 0.0327, 0.8766], ["O", 0.984, 0.7773, 0.737], ["Hf", 0.4036, 0.7109, 0.866], ["Ti", 0.4529, 0.1994, 0.8206], ["O", 0.0607, 0.535, 0.7891], ["Hf", 0.6277, 0.6939, 0.8084], ["O", 0.3392, 0.3231, 0.9106], ["O", 0.989, 0.9086, 0.9041], ["O", 0.2936, 0.0665, 0.8426], ["Ti", 0.7268, 0.2631, 0.877], ["O", 0.6361, 0.6454, 0.7234], ["Ti", 0.3396, 0.4722, 0.9302], ["O", 0.3476, 0.0108, 0.7385], ["Ti", 0.6489, 0.5089, 0.7004], ["O", 0.5927, 0.8085, 0.8432], ["O", 0.4776, 0.501, 0.9607], ["Ti", 0.4844, 0.6716, 0.7046], ["O", 0.2973, 0.7546, 0.7782], ["O", 0.509, 0.0476, 0.7917], ["O", 0.659, 0.1547, 0.7233], ["Hf", 0.575, 0.9166, 0.9287], ["O", 0.9299, 0.6403, 0.8105], ["O", 0.8567, 0.1863, 0.9611], ["O", 0.5055, 0.3527, 0.7265], ["Ti", 0.151, 0.7193, 0.8085], ["Hf", 0.1601, 0.508, 0.7507], ["Hf", 0.6326, 0.0127, 0.8239], ["O", 0.4255, 0.5657, 0.7992], ["O", 0.6226, 0.5262, 0.7798], ["Hf", 0.1714, 0.107, 0.9293], ["O", 0.1683, 0.8178, 0.9621], ["O", 0.8136, 0.7935, 0.7808], ["O", 0.3398, 0.6618, 0.9614], ["Ti", 0.6543, 0.9897, 0.7037], ["O", 0.1769, 0.3522, 0.7812], ["O", 0.6871, 0.6113, 0.8459], ["Hf", 0.4774, 0.1709, 0.7037], ["O", 0.6428, 0.8878, 0.787], ["Ti", 0.8823, 0.4354, 0.8152], ["O", 0.6018, 0.322, 0.8972], ["Hf", 0.5016, 0.18, 0.9345], ["O", 0.5108, 0.5177, 0.6736], ["O", 0.0867, 0.1518, 0.8439], ["O", 0.4702, 0.3495, 0.8424], ["O", 0.7389, 0.9039, 0.9063], ["Hf", 0.5575, 0.4725, 0.8797], ["O", 0.5112, 0.0132, 0.6752], ["O", 0.6516, 0.8433, 0.6755], ["O", 0.6723, 0.8344, 0.9609], ["Hf", 0.0339, 0.1667, 0.7037], ["O", 0.1439, 0.82, 0.6751], ["Hf", 0.1837, 0.6757, 0.9345], ["O", 0.1725, 0.3318, 0.9604], ["O", 0.8173, 0.5084, 0.7246], ["O", 0.8526, 0.133, 0.7978], ["O", 0.0229, 0.4946, 0.9607], ["O", 0.007, 0.3625, 0.8364], ["Ti", 0.0552, 0.5001, 0.8737], ["O", 0.756, 0.6471, 0.903], ["O", 0.9748, 0.4912, 0.6741], ["O", 0.1593, 0.9028, 0.7921], ["Ti", 0.0015, 0.3168, 0.9331], ["O", 0.8364, 0.6917, 0.962], ["N", 0.2042, 0.6494, 0.8461], ["Ti", 0.2153, 0.0576, 0.7616], ["O", 0.4612, 0.5878, 0.894], ["O", 0.9954, 0.011, 0.6742], ["Hf", 0.8307, 0.6137, 0.7668], ["O", 0.0301, 0.176, 0.9101], ["O", 0.1735, 0.1525, 0.7319], ["Hf", 0.274, 0.8995, 0.8749], ["O", 0.0993, 0.8228, 0.8464], ["N", 0.8569, 0.4741, 0.8601], ["O", 0.3542, 0.6618, 0.6749], ["N", 0.3542, 0.2117, 0.7847], ["O", 0.6157, 0.0997, 0.9078], ["N", 0.3294, 0.1582, 0.9612], ["Ti", 0.0113, 0.6941, 0.7036], ["O", 0.302, 0.0454, 0.9066], ["O", 0.7778, 0.105, 0.8606], ["O", 0.8373, 0.1713, 0.6759]]}, "definitions": "The barrier for holes is the channel's valence edge less the insulator's, and that for electrons is the insulator's conduction edge less the channel's. By our own rule, the glass's valence edge passes over one filled level for every 20 anions, which in oxides usually puts it 0.2 to 0.7 eV under the highest, and with nitrogen can put it further. Its conduction edge passes over up to as many empty levels that are spread over fewer than ten atoms.", "run_times": ["r²SCAN and HSE06 on the channel's crystal (8 atoms): 8 s on 16 vCPUs (Intel Xeon).", "melt, quench and vibrations of the glass with PET-MAD, 6 runs (99 atoms): 1,106 to 1,254 s each on 4 vCPUs (Intel Xeon).", "r²SCAN relaxation of the glass in the DFT code, 6 runs (99 atoms): 275 to 883 s each on 16 vCPUs (AMD EPYC, Intel Xeon).", "levels of the glass in the DFT code, once with HSE06 and twice with dielectric-dependent PBE0, 6 runs (99 atoms): 352 to 771 s each on 16 vCPUs (AMD EPYC).", "melt and quench of the insulator on the channel with PET-MAD, 10 runs (278 atoms): 705 to 2,109 s each on 16 vCPUs (AMD EPYC, Intel Xeon).", "r²SCAN relaxation of the stack in the DFT code, 10 runs (374 atoms): 266 to 608 s each on 16 vCPUs (AMD EPYC)."]}